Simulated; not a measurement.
{"formula": "CdO", "space_group": "Pm-3n", "property": "refractive index and optical absorption", "method": {"name": "r²SCAN by independent particles, moved to HSE06's gap, without excitons, local fields, phonons or spin–orbit coupling", "program": "dft", "known_error": "In our tests on 54 crystals with direct gaps over 1.2 eV, it missed the refractive index measured below the gap by 3% on average, while Abbe numbers were about a quarter too high, and absorption near the edge was often only half the measured."}, "notes": ["The onsets share the error of HSE06's gap. In our tests on 31 oxides and halides of Zn, Cd, Ga, In, Ge, Sn or Sb, HSE06's gap was nearly always narrower than the measured one, by 0.55 eV on average.", "The remaining notes are on the crystal's structure and ground state.", "The gap of an oxide of Zn, Cd, In or tetravalent Sn in r²SCAN is often half the real one."], "caution": "Some of these results are doubtful; see the notes after them.", "structure": {"cell": {"a": 6.216}, "sites": [["Cd", "6c", 0.25, 0, 0.5], ["O", "6d", 0.25, 0.5, 0]], "relaxed_in": "r²SCAN", "starting_structure": "a calculated one from the Open Quantum Materials Database"}, "values": {"refractive_index_at_long_wavelengths": 2.03, "electronic_permittivity": 4.1, "refractive_index_at_589_nm": 2.12, "abbe_number": null, "onset_of_direct_absorption_at_1_per_μm_eV": 1.56, "onset_above_band_gap_eV": 0.0, "onset_of_direct_absorption_at_10_per_μm_eV": 2.11, "direct_absorption_at_589_nm_per_μm": 10, "efficiency_of_an_ideal_solar_cell_0.5_μm_thick_by_direct_absorption_percent": 31.0}, "measured": ["Measured on CdO (rock salt, Fm-3m): electronic permittivity 6.2.", "Measured on CdO (cubic, Fm-3m): electronic permittivity 5.3.", "Measured on CdO (NaCl type, Fm-3m): refractive index 2.49 (average over various wavelengths).", "Measured on CdO (phase not stated): refractive index 2.49 (298 K, lithium line)."], "ground_state": {"method": "r²SCAN", "program": "dft", "energy_above_hull_meV_per_atom": 167, "magnetic_order": "none"}, "notes_on_the_results": {"notes": ["Every transition is moved up by 0.97 eV, which makes the least direct gap 1.56 eV, as in HSE06. That is also its band gap.", "The transition across r²SCAN's least direct gap, at Γ, is allowed: its Kane energy 2|p|²/m is 3.51 eV, as a mean over polarisations. That is summed over the 3 transitions within about 0.03 eV of the lowest.", "Up to 9 eV, the mean ε₂, smoothed by 0.1 eV, has peaks of 2.0 at 2.1 eV, 1.9 at 5.1 eV and 2.3 at 8.1 eV.", "Light of 589 nm lies above the direct gap, so the index there is the real part of a complex one, which we haven't tested and which can change fast with the wavelength. The index doesn't rise from 656 nm to 486, where it is 2.23 and 1.98, so it has no Abbe number.", "Sunlight (AM1.5G) offers 26.9 mA/cm² above the band gap of 1.56 eV, of which a film 500 nm thick on a mirror, with no reflection at its front, absorbs 26.7. With only the radiative loss of a perfect absorber with that gap, a film's efficiency would be 31.0%. That is as uncertain as the absorption near the edge.", "The shift exceeds the gap that it corrects, so the strength of the absorption near the edge is uncertain.", "The remaining notes are on the crystal's structure and ground state.", "The crystal lies 167 meV per atom above another structure of this formula, a measured one (COD 9006671) in space group Fm-3m."]}, "run_times": {"this_property": ["HSE06 single point with band energies (12 atoms, 54 k-points, bands at 2 k-points): 19 s on 16 vCPUs (AMD EPYC).", "r²SCAN single point with independent-particle optics (12 atoms, 128 k-points, 125 bands, k·p interpolation between the k-points): 41 s on 4 vCPUs (AMD EPYC).", "r²SCAN single point with independent-particle optics (12 atoms, 128 k-points, 1 k-point for the optics, 18 empty bands): 12 s on 4 vCPUs (AMD EPYC).", "Together these used 8.6 vCPU-minutes."]}}